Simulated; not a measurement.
{"formula": "Y5ZrPt6", "space_group": "Immm", "property": "Bader charges", "method": {"name": "r²SCAN, with Bader's analysis of the density", "program": "our DFT code", "known_error": "In our tests on over 100 crystals, our DFT code's and VASP's mean charges of an element differed by 0.01 e in the median, and by about 0.3 e at most, in perchlorates, where our DFT code's match a calculation with all the electrons."}, "notes": ["Sites are numbered by element in the order of the structure's list, and are given only where an element's atoms differ by 0.05 e or more.", "A Bader charge is not an oxidation state: in a salt it's usually smaller, and in an alloy it also counts how the atoms share the space.", "Our own script averages the atoms' charges, and gives any maximum of the density on a bond between two like atoms of a non-metal or metalloid to those atoms.", "Electrons between the atoms, as in an electride, count as an atom's unless the density has a maximum there.", "The values leave out spin–orbit coupling."], "values": {"mean_charges_e": {"Y": 1.74, "Zr": 1.81, "Pt": -1.76}, "charges_of_unlike_sites_e": {"Pt1": -1.66, "Pt2": -1.8}, "mean_basin_volumes_Å3": {"Y": 14.6, "Zr": 12.9, "Pt": 27.3}}, "structure": {"cell": {"a": 4.85, "b": 6.936, "c": 14.85}, "sites": [["Y", "2a", 0, 0, 0], ["Y", "4i", 0, 0, 0.3282], ["Y", "4j", 0.5, 0, 0.1642], ["Zr", "2d", 0.5, 0, 0.5], ["Pt", "4h", 0, 0.2227, 0.5], ["Pt", "8l", 0, 0.264, 0.1528]], "relaxed_in": "r²SCAN", "starting_structure": "a calculated one from the Alexandria database"}, "ground_state": {"method": "r²SCAN", "program": "our DFT code", "energy_above_hull_meV_per_atom": 98, "magnetic_order": "none"}, "run_times": {"this_property": ["Our DFT code, r²SCAN single point with Bader charges (12 atoms, 360 k-points): 15 s on 16 vCPUs (Intel Xeon)."]}}